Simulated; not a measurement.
{"formula": "Ag2CdSnSeS3", "space_group": "Cm", "property": "quasiparticle band gap", "method": {"name": "G₀W₀ from r²SCAN with the DFT code's correction for the incomplete basis, without phonons or spin–orbit coupling, but for the values that name the coupling", "program": "The DFT code, with the basis correction from", "known_error": "In our tests on 29 compounds of Ag, G₀W₀ from r²SCAN with the basis correction and the self-energy's diagonal alone missed 16 measured band gaps by 0.2 eV on average (by 7% in the median) and by 0.4 at worst, and was too wide in 4 and too narrow in 12. It lay from 0.27 eV below to 0.70 eV above the 13 measured optical gaps, which excitons can lower, and differed from them by 9% in the median. Spin–orbit coupling was included in those tests."}, "notes": ["For the gap with spin–orbit coupling, each band edge is moved as the coupling moves it in r²SCAN.", "Coordinates of k are in the reciprocal axes of the conventional cell."], "caution": "Some of these results are doubtful; see the notes after them.", "values": {"band_gap_eV": 1.29, "gap_type": "direct, or nearly so", "valence_top_at": "Γ", "conduction_bottom_at": "Γ", "least_direct_gap_eV": 1.29, "numerical_error_eV": 0.25, "quasiparticle_weight_at_valence_top": 0.74, "quasiparticle_weight_at_conduction_bottom": 0.78, "gap_between_the_same_states_in_r²SCAN_eV": 0.52, "gap_between_the_same_states_with_bare_exchange_eV": 6.6, "band_gap_with_spin_orbit_eV": 1.29, "least_direct_gap_with_spin_orbit_eV": 1.29}, "structure": {"cell": {"a": 8.214, "b": 8.092, "c": 7.252, "beta": 124.16}, "sites": [["Ag", "4b", 0, 0.2295, 0], ["Cd", "2a", 0.4849, 0, 0.481], ["Sn", "2a", 0.9853, 0, 0.4856], ["Se", "2a", 0.3576, 0, 0.7452], ["S", "2a", 0.8603, 0, 0.7182], ["S", "4b", 0.3681, 0.261, 0.2417]], "relaxed_in": "r²SCAN+rVV10", "starting_structure": "a calculated one from the Open Quantum Materials Database"}, "ground_state": {"method": "r²SCAN+rVV10", "program": "dft", "energy_above_hull_meV_per_atom": 23, "band_gap_eV": 0.48, "band_gap_with_spin_orbit_eV": 0.48, "magnetic_order": "none"}, "notes_on_the_results": {"notes": ["G₀W₀ starts from r²SCAN without rVV10, whose gap on this structure is 0.52 eV.", "Other k-points, in another valley or along a flat band, lie so near an edge in energy that whether the gap is direct is too close to tell. Taken at face value, the valence band is 0.04 eV lower at a point near k = (0.33, 0, −0.17) than at Γ.", "On 216 k-points, with the screening and the empty bands cut off at 100 eV, G₀W₀'s gap is an unconverged 0.98 eV between the final edge states. Extrapolating the mesh, from 72 and 216 points, changes that by +0.04 eV. The DFT code's own correction for the incomplete basis, taken from two further runs on 72 k-points, one without it and one with it and with the program's own choice of bands and screening cutoff, changes it by +0.28 eV. The numerical error is about ±0.25 eV, mostly from the basis. The basis's share of that error isn't measured for this crystal, but is taken as 40% of the correction, and at least 0.25 eV.", "The compact d levels of Ag converge very slowly with the basis in GW, so where they form a band edge, the gap rests on the DFT code's correction for that basis, and may be off by a few tenths of an eV.", "Spin–orbit coupling changes r²SCAN's gap by under 0.02 eV.", "As is usual, this G₀W₀ takes only the self-energy's diagonal, and linearises the quasiparticle equation. The weights Z are from the runs without the basis correction.", "The DFT code gives the quasiparticle levels and their correction for the basis, and our own scripts extrapolate them in k-points and interpolate them onto a denser mesh of k-points."]}, "run_times": {"this_property": ["G₀W₀@r²SCAN quasiparticle energies with their ground state, 2 runs (8 atoms, 506 bands, 100 eV screening cutoff): 21 s (32 k-points) and 74 s (72 k-points) on 16 vCPUs (AMD EPYC).", "G₀W₀@r²SCAN quasiparticle energies with their ground state (8 atoms, 6×6×6 k-mesh, 506 bands, 100 eV screening cutoff): 3.1 min on 60 vCPUs (AMD EPYC).", "r²SCAN+rVV10 single point with band energies (8 atoms, 128 k-points, bands at 30 k-points): 21 s on 4 vCPUs (AMD EPYC).", "r²SCAN+rVV10 single point with band energies (8 atoms, 128 k-points, bands at 50 k-points): 10 s on 16 vCPUs (AMD EPYC).", "G₀W₀@r²SCAN quasiparticle energies without the basis correction, with their ground state (8 atoms, 72 k-points, 506 bands, 100 eV screening cutoff): 3.0 min on 4 vCPUs (Intel Xeon).", "G₀W₀@r²SCAN quasiparticle energies with the basis correction, with their ground state (8 atoms, 72 k-points, 313 bands, 100 eV screening cutoff): 2.7 min on 4 vCPUs (Intel Xeon).", "r²SCAN single point, 2 runs (8 atoms): 11 s (60 k-points) and 22 s (180 k-points) on 4 vCPUs (AMD EPYC).", "r²SCAN single point with band energies (8 atoms, 128 k-points, bands at 172 k-points): 14 s on 16 vCPUs (AMD EPYC).", "r²SCAN single point with band energies (8 atoms, 128 k-points, bands at 5 k-points): 18 s on 4 vCPUs (AMD EPYC).", "r²SCAN+SOC single point with band energies (8 atoms, 75 k-points, with a search for the band edges over many further k-points): 27 s on 16 vCPUs (AMD EPYC).", "Together these used 4.2 vCPU-hours."]}}